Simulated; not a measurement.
{"formula": "MgCr2Pd8", "space_group": "C2/m", "property": "Bader charges", "method": {"name": "r²SCAN, with Bader's analysis of the density", "program": "our DFT code", "known_error": "In our tests on over 100 crystals, our DFT code's and VASP's mean charges of an element differed by 0.01 e in the median, and by about 0.3 e at most, in perchlorates, where our DFT code's match a calculation with all the electrons."}, "notes": ["Sites are numbered by element in the order of the structure's list, and are given only where an element's atoms differ by 0.05 e or more.", "A Bader charge is not an oxidation state: in a salt it's usually smaller, and in an alloy it also counts how the atoms share the space.", "Our own script averages the atoms' charges, and gives any maximum of the density on a bond between two like atoms of a non-metal or metalloid to those atoms.", "Electrons between the atoms, as in an electride, count as an atom's unless the density has a maximum there.", "The remaining notes are on the crystal's structure and ground state.", "r²SCAN puts the magnetic metals Cr, Fe and Co too low in energy beside many of their compounds, so one that has been made can seem unstable, most of all where that element is among its competing phases.", "A non-collinear magnetic order, of which none was calculated, may be lower.", "r²SCAN can give a metal moments that are too large, or that the real one lacks, and can choose the wrong order."], "structure": {"cell": {"a": 13.945, "b": 3.953, "c": 6.193, "beta": 106.26}, "sites": [["Mg", "2a", 0, 0, 0], ["Cr", "4i", 0.274, 0, 0.3588], ["Pd", "4i", 0.096, 0, 0.4608], ["Pd", "4i", 0.1816, 0, 0.9179], ["Pd", "4i", 0.3581, 0, 0.8059], ["Pd", "4i", 0.4548, 0, 0.2718]], "relaxed_in": "r²SCAN", "starting_structure": "a calculated one from the Alexandria database"}, "values": {"mean_charges_e": {"Mg": 1.61, "Cr": 0.95, "Pd": -0.44}, "charges_of_unlike_sites_e": {"Pd1": -0.43, "Pd2": -0.4, "Pd3": -0.52, "Pd4": -0.4}, "mean_basin_volumes_Å3": {"Mg": 5.4, "Cr": 10.8, "Pd": 17.1}}, "ground_state": {"method": "r²SCAN", "program": "our DFT code", "energy_above_hull_meV_per_atom": 17, "magnetic_order": "antiferromagnetic"}, "run_times": {"this_property": ["Our DFT code, r²SCAN single point with Bader charges (11 atoms, 600 k-points, spin-polarised): 1.8 min on 16 vCPUs (AMD EPYC)."]}}